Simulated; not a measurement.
{"what": "Modifying a surface, as before an etch: O replaced by 2 Br, on a rearranged form of bare monoclinic ZrO₂(001)", "coverage": "6 exchanges in the cell, which is 5.6 per nm², or 3/2 for each (1×1) cell of the unreconstructed face", "series": "The coverage changes, through 1, 3 and 6 in the cell.", "method": "Plane-wave PAW DFT in our DFT code, with a smooth cutoff centred on 570 eV, a Γ-centred 2×2 mesh, a dipole correction, and Gaussian smearing of 0.02 eV, extrapolated to zero. Slabs and gases were relaxed in r²SCAN+rVV10. RPBE, rev-vdW-DF2 and HSE06 are single points on the r²SCAN+rVV10 structures and lattice, and of those only rev-vdW-DF2 has dispersion. The cell keeps the untreated lattice, so a modified layer can be strained. Energies have no zero-point, thermal or spin–orbit terms, and none is a barrier. Each slab's energy had a search for lower electronic states, spin-polarised ones included (a lighter one in HSE06). Each gas is the lowest of a few shapes, in each functional's own lowest spin, which needn't be the measured ground state.", "starting_surface": "Zr₃₂O₆₄, over 107.3 Å². The slab was cut from the bulk crystal, with 4 trilayers, of which the lowest is held. Its back is bare and relaxed. All that, and any count in its name, describes the surface as it was first made. A further search with nothing added, on learned potentials and then in DFT, found a rearranged form, which is the start here. Its energy against the first, in eV a cell, is -0.31 in r²SCAN+rVV10, -0.10 in RPBE and -0.19 in rev-vdW-DF2. Back bonds broken: 2 Zr–O. New ones: 2 Zr–O. A real surface needn't have this form.", "search": "Basin hopping with short anneals, on the learned potentials PET-MAD-XS and PET-MAD-S (1.6), which have no spin, tried 12,654 structures, with the added atoms on the surface, in its bonds and beneath it. From the lowest, 200 more were tried on another learned potential. The lowest from a search that began on the surface as it was first made was a start and a candidate too. The lowest structures on like materials and with other added elements were also tried here, first on a learned potential. The structure shown was missed by this coverage's own search, and made from the lowest with another element in the added one's place. The surface's own atoms could move, but none was added or lost beyond the exchange, which fixes only the net composition. A structure didn't count if a molecule had come off, if two like added atoms had bonded, if one lay among the held atoms, or if it stood over 6 Å above the starting top. DFT calculated 23 of them and relaxed 19, with PET-MAD-S choosing the optimiser's steps. The lowest in this cell needn't be the real surface's form, nor one that it can reach.", "known_errors": "This surface's values haven't been checked against measurements. On elemental metals, r²SCAN+rVV10 overbound 14 measured adatoms by a mean 12% of their bonds (0.41 eV), and RPBE erred by 5%. Against nine measured enthalpies of reactions among main-group gases, the bare electronic energies were off by a mean 2% (0.16 eV) in r²SCAN+rVV10, 8% in RPBE, 5% in rev-vdW-DF2 and 2% in HSE06. Against four of tungsten's fluorides, which also lack spin–orbit coupling, r²SCAN+rVV10 overbound by a mean 7% (0.9 eV). Removal energies haven't been checked against measurements, and aren't etch rates. They can jump by several eV between coverages, with how well the hole heals. Of about 1,600 whose remaining atoms another calculation also reached, a fifth were over 10% lower with the rest in its lowest known form. RPBE's removal energies can be far below the others'. In one test each on Si, TiN and HfO₂, relaxing the slabs in RPBE at its own volume raised them by 1, 5 and 19% (up to 0.65 eV), which closed under a fifth of that difference. A second search, twice as hard and from another seed, ended over 0.05 eV a cell above or below the first in 3 of 78 plain overlayers, and in 33 of 76 rebuilt layers. Those 33 differed by a median 3% of the mean reaction energy (0.04 eV), and four by over 10%. On the same structures and one k-point, VASP differed from our DFT code by a mean 0.7% in both 173 reaction energies (0.01 eV) and 100 removal energies (0.03 eV). Lower structures can still have been missed. A rebuilt layer's shift of levels depends on the structure that its search ended in, which all the methods share. In 76 such layers a second search moved it by a mean 22% (0.24 eV) in r²SCAN+rVV10, and by up to 2 eV, with a change of sign. It moved 78 plain overlayers' shifts by a mean 4%, and seven of those by 0.05 to 0.5 eV.", "lowest_structure_in_r²SCAN+rVV10": "Back bonds broken in the cell, besides those of the atoms that were exchanged: 5. Added atoms that lie beneath a neighbour: 3. Atoms other than H, N, O, S and halogens that lie over 1.2 Å from the starting places that they best match: 3 Zr (up to 4.1 Å; 2 lifted by over 1.5 Å, and at most 3.0). New bonds among the surface's own atoms: 4 Zr–O.", "reaction_energies_eV (negative is downhill)": [{"reaction": "O(surface) + 2 HBr(g) → 2 Br(surface) + H₂O(g)", "mean_from_the_starting_surface": {"r²SCAN+rVV10": -1.31, "RPBE": -0.43, "rev-vdW-DF2": -1.09, "HSE06": -0.97}, "methods_on_its_sign": "they agree", "mean_from_3_to_6_in_the_cell": {"r²SCAN+rVV10": -0.65, "RPBE": 0.06, "rev-vdW-DF2": -0.51, "HSE06": -0.39}}, {"reaction": "O(surface) + Br₂(g) → 2 Br(surface) + 1/2 O₂(g)", "mean_from_the_starting_surface": {"r²SCAN+rVV10": 0.13, "RPBE": 0.98, "rev-vdW-DF2": 0.45, "HSE06": 0.56}, "methods_on_its_sign": "they agree"}], "taking_off_an_atom": {"about": "The energy to take one atom of the surface into the gas, alone or with ligands from within 5 Å. PET-MAD-S ranked up to 12 unlike atoms that have enough within that reach, mostly with only their own and the nearest others, and DFT relaxed what the easiest of those left behind. That had no further search, so each value is an upper bound on its reaction's energy in this cell. A lone atom was taken from a modified site. Bonds and moves are net changes, since a like atom can drop into the hole. Only these products were tried.", "from_this_surface": [{"leaves_as": "ZrBr₄(g)", "its_unpaired_electrons_in_r²SCAN+rVV10": 0, "energy_eV": {"r²SCAN+rVV10": 2.3, "RPBE": -0.54, "rev-vdW-DF2": 1.91, "HSE06": 1.02}, "methods_on_the_sign": "they disagree, though the two with dispersion agree", "bonds_cut": {"Zr–O": 1, "Zr–Br": 5}, "net_bonds_gained_by_the_rest": {"Zr–Br": 1}, "its_ligands": "It had 4 of its 4 ligands already.", "atoms_tried": 5, "largest_move_of_the_rest_Å": 1.61, "with_the_rest_in_its_lowest_known_form": {"about": "Another calculation reached a lower structure of the remaining atoms, by taking ZrBr₄ off the surface with O replaced by 2 Br (6 in the cell), in another structure of that surface. Getting there from this one may take several hops, which weren't calculated.", "energy_eV": {"r²SCAN+rVV10": 1.57, "RPBE": -1.35, "rev-vdW-DF2": 1.2, "HSE06": 0.26}}}]}, "the_modified_layer": {"about": "All in r²SCAN+rVV10, as means over each group. For the surface's own atoms, two numbers are the values before and after the modification. Bonds are judged by distance. A back bond joins two of the starting surface's atoms, other than H and terminal groups, and counts as broken once it's 25% longer or another atom has gone into it. ICOHP (more negative for a stronger covalent bond, and not a bond energy) and the bond order ICOBI come from our DFT code's own, still provisional projection, and compare only between bonds of the same elements. Bader's charges are left out where their basins are in doubt. Löwdin's depend on the projection, and show only trends.", "added_atoms": [{"atoms": "7 Br, bonded to 2 Zr", "height_over_those_Å": 1.5, "Bader_charge_e": -0.61, "Löwdin_charge_e": -0.24, "Br–Zr": {"length_Å": 2.746, "range_Å": [2.62, 2.88], "ICOHP_eV": -2.88, "ICOBI": 0.53}}, {"atoms": "3 Br, bonded to 2 Zr, with at least one of those over 0.6 Å above it", "height_over_those_Å": -0.36, "Bader_charge_e": -0.62, "Löwdin_charge_e": -0.26, "Br–Zr": {"length_Å": 2.758, "range_Å": [2.69, 2.9], "ICOHP_eV": -2.64, "ICOBI": 0.48}}, {"atoms": "2 Br, bonded to 1 Zr", "height_over_those_Å": 1.81, "Bader_charge_e": -0.53, "Löwdin_charge_e": -0.22, "Br–Zr": {"length_Å": 2.492, "ICOHP_eV": -4.96, "ICOBI": 1.12}}], "lowest_and_highest_added_atom_over_the_starting_top_Å": [-0.55, 3.48], "mean_distance_to_the_nearest_like_added_atom_Å": {"Br": 3.37}, "the_surface's_atoms": [{"atoms": "2 Zr, bonded to 1 Br of the added atoms", "rise_Å": -0.12, "Bader_charge_e": [2.6, 2.61], "change_of_Löwdin_charge_e": -0.05, "back_bonds_an_atom": {"before": 5.5, "kept": 5.0, "lost_in_the_exchange": 0.5}, "kept_back_bonds": {"to": "O", "length_Å": [2.12, 2.102], "ICOHP_eV": [-4.75, -4.7], "ICOBI": [0.644, 0.62]}}, {"atoms": "4 Zr, bonded to 2 Br of the added atoms", "rise_Å": -0.29, "Bader_charge_e": [2.61, 2.58], "change_of_Löwdin_charge_e": -0.15, "back_bonds_an_atom": {"before": 5.5, "kept": 4.0, "lost_in_the_exchange": 1.5, "new": {"O": 0.8}}, "kept_back_bonds": {"to": "O", "length_Å": [2.154, 2.121], "ICOHP_eV": [-4.15, -4.38], "ICOBI": [0.552, 0.58]}}, {"atoms": "2 lifted Zr, bonded to 6 Br of the added atoms", "rise_Å": 2.75, "Bader_charge_e": [2.61, 2.32], "change_of_Löwdin_charge_e": -0.44, "back_bonds_an_atom": {"before": 5.5, "kept": 0.5, "broken": 2.5, "lost_in_the_exchange": 2.5, "new": {"O": 0.5}}, "kept_back_bonds": {"to": "O", "length_Å": [2.022, 2.057], "ICOHP_eV": [-5.85, -4.94], "ICOBI": [0.827, 0.688]}}], "broken_back_bonds_in_the_cell": 5}, "levels_eV": {"about": "The edges are the highest filled and lowest empty levels on the mesh, from the vacuum over the top face. The whole slab's are often states of its untreated back, so the upper half's take only levels with a third or more of their weight above about the starting slab's middle, and can jump by 1 eV or more as a level crosses that share. They are a thin slab's, which may be surface states, and aren't the bulk's ionisation energy or electron affinity.", "edges": {"r²SCAN+rVV10": {"before": {"whole_slab": [-7.68, -3.7], "upper_half": [-8.02, -3.51]}, "after": {"whole_slab": [-7.16, -4.44], "upper_half": [-7.16, -4.44]}}, "HSE06": {"before": {"whole_slab": [-8.43, -3.37], "upper_half": [-8.76, -3.16]}, "after": {"whole_slab": [-7.67, -4.12], "upper_half": [-7.67, -4.12]}}}, "rise_of_the_vacuum_level_over_the_held_atoms'_potential": {"r²SCAN+rVV10": 0.71, "RPBE": 0.73, "rev-vdW-DF2": 0.59, "HSE06": 0.7}}, "other_structures": {"others_that_r²SCAN+rVV10_relaxed_to_within_0.01_to_0.2_eV_a_cell": 3, "some_with_other_sites_or_bonds (which needn't be the next lowest)": [{"r²SCAN+rVV10_energy_above_this_one_eV_a_cell": 0.03, "added_atoms": "6 Br bonded to 1 Zr; 4 Br bonded to 2 Zr; 1 Br bonded to 3 Zr; 1 Br bonded to 3 Zr, with at least one of those over 0.6 Å above it. Broken bonds of the surface's own: 6. New ones: 4."}, {"r²SCAN+rVV10_energy_above_this_one_eV_a_cell": 0.24, "added_atoms": "7 Br bonded to 2 Zr; 4 Br bonded to 1 Zr; 1 Br bonded to 2 Zr, with at least one of those over 0.6 Å above it. Broken bonds of the surface's own: 6. New ones: 6."}]}, "structure": {"about": "Relaxed in r²SCAN+rVV10, in Cartesian Å, and without its 57 deepest atoms.", "cell": [[10.255, 0.0, 0.0], [0.0, 10.464, 0.0], [0.0, 0.0, 29.0]], "added": ["Br 2.43 8.81 15.55", "Br 8.15 3.76 15.33", "Br 9.62 0.31 15.08", "Br 1.72 2.44 14.78", "Br 4.32 0.74 13.64", "Br 0.66 4.88 12.93", "Br 0.03 8.49 12.76", "Br 5.37 3.80 12.63", "Br 7.60 0.79 12.63", "Br 3.47 6.67 12.60", "Br 7.69 6.44 12.54", "Br 0.72 1.49 11.53"], "others": ["Zr 1.74 10.36 13.72", "Zr 9.45 2.63 13.53", "O 2.51 9.61 11.96", "O 8.54 3.49 11.92", "O 5.66 9.20 11.50", "Zr 4.21 10.40 11.05", "Zr 1.85 7.97 10.79", "Zr 7.04 2.59 10.71", "Zr 9.42 5.05 10.71", "Zr 4.33 5.07 10.59", "Zr 6.87 8.01 10.57", "O 5.37 1.50 10.35", "O 0.32 6.68 10.31", "O 5.47 6.61 10.03", "O 3.40 8.93 9.72", "O 3.12 3.80 9.70", "O 8.34 9.04 9.66", "O 8.18 3.86 9.53", "O 2.95 6.38 9.46", "O 3.10 1.00 9.42", "O 8.20 6.37 9.41", "O 5.72 3.91 9.35", "O 8.08 1.37 9.35", "O 0.42 3.99 9.28", "O 0.91 8.91 9.17", "O 5.97 8.87 8.83", "Zr 4.34 2.34 8.56", "Zr 9.59 7.69 8.54", "Zr 4.39 7.60 8.38", "Zr 9.51 2.48 8.38", "Zr 2.00 4.90 8.23", "Zr 2.16 10.21 8.16", "Zr 7.33 10.22 8.14"]}, "run_times": ["r²SCAN+rVV10 relaxation of the starting surface in our DFT code, with other functionals' single points, 2 runs (96 atoms): 742 to 1,550 s each on 16 vCPUs (Intel Xeon).", "r²SCAN+rVV10 relaxations of a gas in our DFT code, with other functionals' single points, 5 runs (2 to 5 atoms): 143 to 800 s each on 8 vCPUs (AMD EPYC, Intel Xeon).", "relaxations with the treatment undone, on the learned potential PET-MAD-S (1.6): 104 s on 16 vCPUs (AMD EPYC 9755).", "HSE06 single points in our DFT code, from r²SCAN+rVV10's states (96 atoms): 938 s on 32 vCPUs (Intel Xeon).", "basin hopping on the learned potentials PET-MAD-XS and PET-MAD-S (1.6), 3 runs (102 atoms): 1,808 to 2,588 s each on 16 vCPUs (AMD EPYC, Intel Xeon).", "random changes to structures, with no calculation: 8 s on 4 vCPUs (AMD EPYC).", "relaxations with a learned potential, and not DFT, 3 runs (102 atoms): 2 to 25 s each on one shared H100.", "r²SCAN+rVV10 relaxations of a coverage's candidates in our DFT code, with other functionals' single points, 2 runs (102 atoms): 868 to 3,990 s each on 16 vCPUs (AMD EPYC 9755, Intel Xeon).", "r²SCAN+rVV10 relaxations of the surfaces that products leave behind, in our DFT code, with other functionals' single points (97 atoms): 565 s on 16 vCPUs (AMD EPYC).", "HSE06 single points in our DFT code, from r²SCAN+rVV10's states (102 atoms): 77 s on one H100."]}